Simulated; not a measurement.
{"title": "Solution and diffusion of S in amorphous MoN", "host": "amorphous MoN", "guest": "S", "method": "Plane-wave PAW DFT in VASP 6.6.1, as means over periodic cells of 100 to 120 atoms that learned potentials quenched. The learned potential PET-MAD-S 1.6 mapped the guest's sites and hops. r²SCAN chose among them, and relaxed the lowest site and the highest saddle. PBEsol and RPBE are single points on those structures, scaled to their own volumes of the host, and may themselves prefer others. The searches, relaxations and vibrations used 400 eV, the k-point (¼, ¼, ¼), Gaussian smearing of 0.15 eV and, for most elements, cheaper PAW files. The final single points used 500 eV, a shifted 2×2×2 mesh and smearing of 0.1 eV, extrapolated to none, with the files N_GW_new, S_h, Mo_sv. Atoms were moved without spin. r²SCAN's final run was repeated from starting moments for the glass alone, and for another structure if that or a rough test of its own gained over 0.01 eV. The lower counts, and the other methods have no spin. r²SCAN favours moments, so a few μB in a cell needn't mean that the real glass is magnetic. The potential's own forces on the glass alone were subtracted from it, and we added weak springs against the glass's rearrangements, which it puts too low. Sites and tops were ranked by DFT's single points, less the potential's estimate of their further relaxation, and it also chose the steps of DFT's relaxations. The highest saddle was converged on DFT's forces, has a negative curvature along its mode, and was relaxed to both sides. The energies of the other sites and tops are r²SCAN's single points at structures that the potential relaxed, and so are too high, and can lie over the converged saddle. The chain's neighbours and jumps are all the potential's, and its sample of places is spread evenly over the potential's ranking.", "lab_check": "This sort of case hasn't been checked against measurements. For H in metallic glasses, the same calculation mostly gave barriers that were too high, by 30 to 80%, and too low a D.", "known_errors": "Six cells with H, O or F were repeated in r²SCAN in four ways: on a 3×3×3 mesh, at 600 eV with more exact PAW files, relaxed on the final settings, and in a second program (our DFT code). The activation energy of diffusion moved by at most 0.08 eV or 6%, and the solution energy by at most 0.03 eV or 14% for H, and 0.11 eV or 3% for O and F. The search can err by more. A harder map, from another seed, changed neither energy in three cells with H. In six with O or F it left the solution energy alone, and changed the activation energy by −7 to +3%, or once by −13% through a fall of the glass's own. In three with Cl it moved the solution energy by −0.9 to +0.2 eV (up to 70%), and the activation energy by −8 to +39%. Relaxing four more sites in DFT gave a lower total energy in 2 of 12 cells with O or F, by 8 and 24% of the activation energy, perhaps through falls of the glass's own. No other guest had these tests. They came before a further search, with the guest in each host atom's place, which a cell names if it had it. Between the cells of one glass, the activation energy of diffusion has a standard deviation of about 15%. The solution energy's is 0.06 eV for H in alloys and 0.2 eV in nitrides and carbides (of a typical 0.4 eV), 0.2 to 0.3 eV for N, O and F (about 10%), 0.3 to 0.4 eV for B, C and Cl (35 to 50%), and 0.2, 0.45 and 0.7 eV for He, S and Ar (about 20%). Br's is 0.7 eV, as large as its typical value. A smaller difference between two hosts may be chance.", "the_host": {"cells": "3 periodic cells with no surface, chosen from four or five for a low energy and no strong Bragg peak, though so small a cell can be partly ordered or demixed. Learned potentials quenched them from the melt (NEP89, under 1 GPa, at about 400 K/ps; PET-MAD-S 1.6 at about 200 K/ps), with springs to keep hot anions from pairing. The learned PET-MAD-S 1.6 annealed each briefly and kept whichever of 430 or more local disturbances, swaps of unlike atoms among them, lowered it, and r²SCAN relaxed it to about zero stress, in our DFT code, which also gave its density and modulus. Such a glass can still settle further, and a deposited film can be more porous, less pure or crystalline.", "atoms_in_a_cell": {"Mo": 56, "N": 56}, "density_g_cm3": 7.95, "rough_bulk_modulus_GPa": 240.0}, "definitions": "The guest is one added, neutral atom in a cell of fixed size. No atom is taken out, so a slow reaction with the film could end lower. Its solution energy is that of the lowest site found, over the glass and one atom's share of triplet S₂ gas, in the same method. The activation energy of permeation is that of the highest saddle on the lowest chain of hops found that repeats without end, in whichever direction is easiest, from the same zero, and can be negative. That of diffusion is the difference of the two. Both are for a dilute guest that has found the lowest site, with no pores, surfaces or other guests, and none of the three includes vibrations. A chain restores the glass once in each period, so any easier way that leaves it changed, as by trading places with its atoms, is missed. Sites at which the potential shows that the glass has had a fall of its own aren't used. Where DFT still finds that the glass's moves at the site or the saddle lower it without the guest, that energy counts from the lower glass. The guest's own damage can hide such a fall, and none is taken out of the total energies of the chain and the other places. Vibrations are the guest's own, harmonic, with the host held, and at the saddle the two highest count. All three can be real there, since the unstable mode also moves the host. A zero-point term is to be added to its energy. D can be off by several orders of magnitude, and by most when cold. It's the chain's mean squared jump times the quantum harmonic rate from the lowest site over the highest saddle, with no tunnelling, no other sites filled and no other saddles. Its mean over the cells is geometric. A partial volume comes from the rise in pressure and the host's rough bulk modulus, and so does the estimated change at a relaxed volume, which isn't included in any value. Neighbours are at most 15% farther than the nearest atom, or 28% once each distance is divided by the sum of the two covalent radii. atoms_near gives the x, y and z from the guest, in Å, of the atoms within 3.4 Å. Charges are Bader's.", "means_over_the_cells": {"solution_energy_eV": {"r²SCAN": -1.31, "PBEsol": -1.7, "RPBE": -0.69}, "activation_energy_of_permeation_eV": {"r²SCAN": 2.74, "PBEsol": 2.07, "RPBE": 2.79}, "activation_energy_of_diffusion_eV": {"r²SCAN": 3.95, "PBEsol": 3.53, "RPBE": 3.31}, "zero-point_terms_eV": {"r²SCAN": {"solution_energy": 0.03, "activation_energy_of_permeation": 0.03, "activation_energy_of_diffusion": 0.0}}, "log10_of_D_in_m²_per_s": {"25 °C": {"r²SCAN": -73.9, "PBEsol": -66.9, "RPBE": -63.1, "spread": 10.8}, "100 °C": {"r²SCAN": -60.5, "PBEsol": -54.9, "RPBE": -51.9, "spread": 8.6}, "400 °C": {"r²SCAN": -36.7, "PBEsol": -33.6, "RPBE": -32.0, "spread": 4.8}}, "log10_of_the_ideal_gas's_pressure_in_bar_that_half_fills_the_lowest_site": {"25 °C": {"r²SCAN": -33.8, "PBEsol": -46.8, "RPBE": -12.8, "spread": 34.0}, "100 °C": {"r²SCAN": -25.0, "PBEsol": -35.4, "RPBE": -8.3, "spread": 27.1}, "400 °C": {"r²SCAN": -9.6, "PBEsol": -15.3, "RPBE": -0.3, "spread": 15.0}}}, "methods_agree_on_the_sign_of": {"solution_energy": true, "activation_energy_of_permeation": true}, "methods'_spread_as_a_%_of_the_activation_energy_of_diffusion": 16, "by_cell": {"cell 1": {"search": "On the potential, 220 starts, 100 shakes of the lower sites and 558 rough paths gave sites at 116 places over 1 Å apart, and 27 saddles. No saddles were found to join 19 of the paths that were refined, which count by their highest points. In its further search for the lowest site, 1502 starts had the guest in a host atom's place, and that atom in a hole beside it.", "solution_energy_eV": {"r²SCAN": -1.44, "PBEsol": -1.66, "RPBE": -0.64}, "activation_energy_of_permeation_eV": {"r²SCAN": 2.47, "PBEsol": 1.89, "RPBE": 2.54}, "activation_energy_of_diffusion_eV": {"r²SCAN": 3.9, "PBEsol": 3.56, "RPBE": 3.19}, "r²SCAN": {"lowest_site": {"neighbours_Å": "Mo 2.32, Mo 2.48, Mo 2.71, Mo 2.82", "charge_e": -0.91, "cell's_moment_μB": {"with_the_guest": 0.0, "glass_alone": 0.0}, "wavenumbers_per_cm": "186, 209, 353", "partial_volume_Å³": 5.7, "estimated_change_at_a_relaxed_volume_eV": 0.0, "host's_largest_move_Å": "N 3.06", "without_the_guest": "the glass relaxes to another state, at +1.32 eV on the searches' settings", "atoms_near": "Mo -1.94 -0.36 1.22; Mo -0.28 -0.71 -2.36; Mo 1.80 1.54 -1.33; Mo 2.19 -0.65 1.66; N 2.72 1.02 0.41; N 0.26 1.26 -2.63; N 0.82 -2.29 -2.04; N 0.99 -2.16 2.12; N 0.80 3.07 -0.35; N -0.83 0.04 3.09; N 2.53 -2.01 0.03; Mo 1.68 2.50 1.44; Mo -2.85 -1.28 -1.29; N -1.89 -2.21 1.75"}, "highest_saddle": {"neighbours_Å": "N 1.91, Mo 2.31, Mo 2.33, Mo 2.33, Mo 2.61, Mo 2.90", "charge_e": -0.46, "cell's_moment_μB": {"with_the_guest": 0.0, "glass_alone": 0.0}, "wavenumbers_per_cm": "186i, 349, 480", "partial_volume_Å³": 16.7, "estimated_change_at_a_relaxed_volume_eV": -0.11, "host's_largest_move_Å": "N 0.74", "without_the_guest": "the glass relaxes back", "atoms_near": "N -1.46 0.59 1.09; Mo -1.15 -1.44 1.40; N 1.48 0.78 -1.60; Mo 1.26 1.94 0.20; Mo -0.73 0.25 -2.20; Mo 2.58 -0.40 -0.12; Mo -2.86 0.37 -0.31; N 0.19 -1.53 -2.52; Mo -1.22 -2.41 -1.27; N 2.49 0.82 1.59; N -0.28 -3.04 0.41; Mo -0.90 1.73 2.56; N 2.37 -2.23 -0.93"}, "total_energies_over_the_lowest_site's_on_the_searches'_settings_eV": {"an_even_sample_of_the_places": [["4 Mo, 1 N", 2.64], ["5 Mo, 3 N", 2.19], ["6 Mo, 1 N", 3.08], ["4 Mo, 3 N", 3.98], ["5 Mo, 1 N", 4.18], ["5 Mo, 2 N", 4.67], ["4 Mo, 1 N", 4.49], ["4 Mo, 1 N", 5.27], ["5 Mo", 6.3], ["3 Mo, 1 N", 5.63]], "one_period_of_the_chain": [{"from": "5 Mo, 1 N", "site_eV": 2.37, "jump_Å": 2.1, "through": "5 Mo, 1 N", "converged_saddle_eV": 4.17}, {"from": "4 Mo, 1 N", "site_eV": 4.37, "jump_Å": 1.8, "through": "4 Mo, 1 N", "converged_saddle_eV": 4.17}, {"from": "4 Mo, 1 N", "site_eV": 3.94, "jump_Å": 0.9, "through": "5 Mo, 1 N", "top_eV": 4.07}, {"from": "5 Mo, 4 N", "site_eV": 2.25, "jump_Å": 0.8, "saddle": "none on the potential"}, {"from": "4 Mo, 3 N", "site_eV": 2.27, "jump_Å": 0.9, "saddle": "none on the potential"}, {"from": "5 Mo, 3 N", "site_eV": 3.01, "jump_Å": 1.4, "through": "4 Mo, 3 N", "top_eV": 3.63}, {"from": "5 Mo, 3 N", "site_eV": 3.21, "jump_Å": 2.5, "through": "6 Mo, 4 N", "top_eV": 3.28}, {"from": "5 Mo, 2 N", "site_eV": 1.96, "jump_Å": 1.1, "through": "5 Mo, 1 N", "top_eV": 2.03}, {"from": "5 Mo, 2 N", "site_eV": 1.2, "jump_Å": 1.7, "through": "5 Mo, 2 N", "top_eV": 2.92}, {"from": "5 Mo, 2 N", "site_eV": 2.96, "jump_Å": 1.5, "through": "5 Mo, 1 N", "rough_path's_top_eV": 3.71}, {"from": "6 Mo, 1 N", "site_eV": 2.1, "jump_Å": 3.1, "through": "5 Mo, 2 N", "rough_path's_top_eV": 3.63}, {"from": "5 Mo, 1 N", "site_eV": 3.36, "jump_Å": 0.3, "through": "5 Mo", "top_eV": 3.46}, {"from": "5 Mo", "site_eV": 3.42, "jump_Å": 1.2, "through": "5 Mo", "top_eV": 3.32}]}}}, "cell 2": {"search": "On the potential, 220 starts, 100 shakes of the lower sites and 711 rough paths gave sites at 117 places over 1 Å apart, and 36 saddles. No saddles were found to join 22 of the paths that were refined, which count by their highest points. In its further search for the lowest site, 1537 starts had the guest in a host atom's place, and that atom in a hole beside it.", "solution_energy_eV": {"r²SCAN": -1.53, "PBEsol": -2.17, "RPBE": -1.05}, "no_activation_energy": "DFT converged no saddle at the highest top of the lowest chain. r²SCAN's single point at the potential's structure for that top lies 4.95 eV over the lowest site, in total energy on the searches' settings.", "r²SCAN": {"lowest_site": {"neighbours_Å": "Mo 2.32, Mo 2.41, Mo 2.53, Mo 2.58, N 2.63, N 2.64", "charge_e": -0.8, "cell's_moment_μB": {"with_the_guest": 0.0, "glass_alone": 0.0}, "wavenumbers_per_cm": "248, 339, 410", "partial_volume_Å³": 11.7, "estimated_change_at_a_relaxed_volume_eV": -0.05, "host's_largest_move_Å": "N 2.95", "without_the_guest": "the glass relaxes to another state, at +0.06 eV on the searches' settings", "atoms_near": "Mo 0.43 2.17 0.67; Mo -0.63 1.09 -2.05; Mo 1.73 -1.65 0.85; Mo -2.23 0.64 1.14; N -2.36 0.73 -0.91; N 0.09 -1.68 2.04; N 0.55 -2.59 -0.50; N -0.78 1.50 2.32; N 2.86 -0.77 -0.68; Mo -0.12 -2.03 -2.39; N 2.38 -0.05 2.24"}, "total_energies_over_the_lowest_site's_on_the_searches'_settings_eV": {"an_even_sample_of_the_places": [["6 Mo, 2 N", 2.07], ["5 Mo", 2.18], ["4 Mo", 2.59], ["4 Mo, 1 N", 3.5], ["6 Mo, 2 N", 4.12], ["5 Mo, 1 N", 4.78], ["4 Mo, 1 N", 4.53], ["3 Mo, 1 N", 5.72], ["3 Mo, 1 N", 5.34], ["4 Mo, 1 N", 6.46]]}}}, "cell 3": {"search": "On the potential, 220 starts, 100 shakes of the lower sites and 687 rough paths gave sites at 123 places over 1 Å apart, and 35 saddles. No saddles were found to join 25 of the paths that were refined, which count by their highest points. In its further search for the lowest site, 1547 starts had the guest in a host atom's place, and that atom in a hole beside it.", "solution_energy_eV": {"r²SCAN": -0.98, "PBEsol": -1.26, "RPBE": -0.39}, "activation_energy_of_permeation_eV": {"r²SCAN": 3.01, "PBEsol": 2.24, "RPBE": 3.04}, "activation_energy_of_diffusion_eV": {"r²SCAN": 3.99, "PBEsol": 3.51, "RPBE": 3.43}, "r²SCAN": {"lowest_site": {"neighbours_Å": "Mo 2.39, Mo 2.44, Mo 2.52, Mo 2.54, Mo 2.60, N 2.73, Mo 2.77, Mo 2.90", "charge_e": -1.01, "cell's_moment_μB": {"with_the_guest": 0.0, "glass_alone": 0.0}, "wavenumbers_per_cm": "212, 327, 373", "partial_volume_Å³": 9.2, "estimated_change_at_a_relaxed_volume_eV": -0.06, "host's_largest_move_Å": "N 3.11", "without_the_guest": "the glass relaxes to another state, at +1.09 eV on the searches' settings", "atoms_near": "Mo -0.24 -2.30 -0.59; Mo 0.74 -1.37 1.88; Mo 0.59 1.94 1.49; Mo -2.32 -0.21 -1.02; Mo -1.87 -0.58 1.71; N -0.95 0.30 -2.54; Mo 1.14 -0.08 -2.52; Mo -0.79 2.11 -1.82; N -0.50 2.88 0.00; N -1.33 1.38 2.25; N 2.38 1.86 0.39; N 1.29 0.48 2.79; N 2.67 -1.01 1.31; N 2.72 -0.91 -1.55; N 0.37 -2.07 -2.56; N 1.26 2.04 -2.29; N -2.10 -2.19 -1.43; N -3.25 0.58 0.64"}, "highest_saddle": {"neighbours_Å": "N 1.64, Mo 2.30, Mo 2.42, Mo 2.44, Mo 2.71, Mo 2.72", "charge_e": -0.04, "cell's_moment_μB": {"with_the_guest": 0.0, "glass_alone": 0.0}, "wavenumbers_per_cm": "202, 420, 513", "partial_volume_Å³": 14.0, "estimated_change_at_a_relaxed_volume_eV": -0.13, "host's_largest_move_Å": "N 0.65", "without_the_guest": "the glass relaxes to another state, at -0.01 eV on the searches' settings", "atoms_near": "N -1.64 -0.12 0.01; Mo 0.74 1.04 1.91; N 2.21 0.45 0.48; Mo 1.68 0.67 -1.61; Mo -1.12 -1.65 1.41; N 0.42 -1.73 -1.95; Mo -0.29 2.69 -0.18; Mo -1.52 -1.71 -1.46; N -0.02 1.74 -2.15; N -0.81 -0.10 2.79; Mo -2.18 1.10 1.71; Mo 2.70 -1.01 1.61"}, "total_energies_over_the_lowest_site's_on_the_searches'_settings_eV": {"an_even_sample_of_the_places": [["8 Mo", 1.67], ["5 Mo", 2.68], ["6 Mo", 2.08], ["4 Mo, 2 N", 3.33], ["3 Mo, 1 N", 3.29], ["5 Mo, 1 N", 3.47], ["5 Mo, 2 N", 4.41], ["4 Mo, 1 N", 4.68], ["4 Mo, 1 N", 4.66], ["5 Mo, 1 N", 5.85]], "one_period_of_the_chain": [{"from": "5 Mo, 2 N", "site_eV": 3.2, "jump_Å": 1.9, "through": "6 Mo, 1 N", "converged_saddle_eV": 3.83}, {"from": "5 Mo, 1 N", "site_eV": 4.4, "jump_Å": 0.6, "saddle": "none in DFT"}, {"from": "6 Mo, 1 N", "site_eV": 3.81, "jump_Å": 0.9, "through": "6 Mo, 1 N", "converged_saddle_eV": 3.6}, {"from": "5 Mo, 1 N", "site_eV": 3.41, "jump_Å": 0.5, "through": "5 Mo, 2 N", "top_eV": 3.46}, {"from": "5 Mo, 1 N", "site_eV": 3.24, "jump_Å": 0.8, "saddle": "none on the potential"}, {"from": "4 Mo, 1 N", "site_eV": 2.96, "jump_Å": 1.4, "through": "5 Mo, 1 N", "top_eV": 4.47}, {"from": "5 Mo, 1 N", "site_eV": 2.21, "jump_Å": 0.1, "through": "5 Mo, 1 N", "top_eV": 2.27}, {"from": "5 Mo, 1 N", "site_eV": 2.14, "jump_Å": 2.0, "through": "6 Mo, 1 N", "rough_path's_top_eV": 3.33}, {"from": "7 Mo, 4 N", "site_eV": 1.48, "jump_Å": 1.2, "through": "6 Mo, 1 N", "top_eV": 2.6}, {"from": "6 Mo, 1 N", "site_eV": 2.13, "jump_Å": 1.3, "through": "6 Mo, 1 N", "top_eV": 3.32}, {"from": "7 Mo", "site_eV": 0.94, "jump_Å": 0.5, "through": "6 Mo, 1 N", "top_eV": 3.09}, {"from": "5 Mo, 1 N", "site_eV": 1.36, "jump_Å": 1.6, "through": "4 Mo, 2 N", "top_eV": 2.65}, {"from": "6 Mo, 2 N", "site_eV": 2.72, "jump_Å": 0.6, "through": "6 Mo, 2 N", "top_eV": 2.97}, {"from": "5 Mo, 1 N", "site_eV": 1.31, "jump_Å": 3.1, "through": "4 Mo, 1 N", "rough_path's_top_eV": 4.21}, {"from": "5 Mo, 2 N", "site_eV": 3.18, "jump_Å": 1.3, "through": "4 Mo, 3 N", "top_eV": 3.37}, {"from": "6 Mo, 2 N", "site_eV": 2.63, "jump_Å": 0.5, "through": "5 Mo, 1 N", "top_eV": 3.26}]}}}}, "doubts": ["Some of these results are doubtful; see the notes after them."], "notes_on_the_results": {"doubts": ["In cell 1, at the lowest site one of the host's N atoms has moved 3.1 Å, to another place. The search can miss lower sites of that sort, and the way to this one wasn't calculated.", "In cell 2, the guest at another site set off a fall of the glass's own, of 0.48 eV in r²SCAN on the searches' settings, so this cell isn't fully settled. Counted from that lower glass, the site was less deep.", "In cell 2, at the lowest site one of the host's N atoms has moved 3.0 Å, to another place. The search can miss lower sites of that sort, and the way to this one wasn't calculated.", "In cell 3, at the lowest site one of the host's N atoms has moved 3.1 Å, to another place. The search can miss lower sites of that sort, and the way to this one wasn't calculated.", "The mean activation energies are over only 2 of the 3 cells."]}, "run_times": ["r²SCAN relaxation of the glass alone, in VASP, 3 runs (112 atoms): 520 to 859 s each on 16 vCPUs (AMD EPYC).", "a map of the guest's sites and hops on the learned potential PET-MAD-S 1.6, 3 runs (113 atoms): 3,782 to 5,362 s each on 32 vCPUs (AMD EPYC, Intel Xeon).", "r²SCAN single points, relaxations and vibrations at the guest's sites, in VASP, 5 runs (113 atoms): 713 to 3,016 s each on 32 vCPUs (AMD EPYC, Intel Xeon).", "final r²SCAN single point without spin, in VASP, 10 runs (112 to 113 atoms): 710 to 1,310 s each on 32 vCPUs (AMD EPYC, Intel Xeon).", "final r²SCAN single point with spin, in VASP, 3 runs (112 atoms): 1,580 to 3,247 s each on 32 vCPUs (AMD EPYC).", "r²SCAN single points with and without spin, in VASP, 7 runs (112 to 113 atoms): 421 to 1,067 s each on 16 vCPUs (AMD EPYC, Intel Xeon).", "final PBEsol single point without spin, in VASP, 10 runs (112 to 113 atoms): 380 to 724 s each on 32 vCPUs (AMD EPYC, Intel Xeon).", "final RPBE single point without spin, in VASP, 10 runs (112 to 113 atoms): 353 to 549 s each on 32 vCPUs (AMD EPYC, Intel Xeon).", "r²SCAN relaxation of the glass with its guest taken out, in VASP, 11 runs (112 atoms): 535 to 4,282 s each on 16 vCPUs (AMD EPYC, Intel Xeon).", "r²SCAN single points, saddles and vibrations along the guest's chains of hops, in VASP, 3 runs (113 atoms): 11,785 to 15,074 s each on 32 vCPUs (AMD EPYC, Intel Xeon).", "the guest in the host's atoms' places, on the learned potential PET-MAD-S 1.6, 3 runs (113 atoms): 1,530 to 2,914 s each on 32 vCPUs (AMD EPYC, Intel Xeon).", "r²SCAN single points of the guest's gas or crystal, in VASP (2 atoms): 491 s on 16 vCPUs (AMD EPYC).", "PBEsol single points of the guest's gas or crystal, in VASP (2 atoms): 411 s on 16 vCPUs (AMD EPYC).", "RPBE single points of the guest's gas or crystal, in VASP (2 atoms): 429 s on 16 vCPUs (AMD EPYC)."]}